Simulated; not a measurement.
{"formula": "IrPd4Pt4", "space_group": "I4/mmm", "property": "electric field gradients and quadrupole couplings", "method": {"name": "r²SCAN", "program": "our DFT code", "known_error": "These runs use our DFT code's usual PAW data, as the ground state did."}, "notes": ["The gradients are for atoms at rest. Vzz is the tensor's principal value of largest size. A coupling is the size of eQVzz/h, for the isotope's tabulated quadrupole moment Q (Stone, IAEA, INDC(NDS)-0833, 2021).", "Spin–orbit coupling is left out, which can move the gradients at and beside Ir and Pt. In our tests it moved some heavy elements' by next to nothing, and Bi's in Bi₂Se₃ by over half.", "We haven't compared a gradient at Pt with measurement, so the known error doesn't cover it.", "The gradients are those of the magnetic state, whose order, uneven filling of the orbitals or slight distortion can give a site a gradient or an asymmetry that the structure's symmetry forbids. Where it makes a site's atoms differ, the largest is given. An NQR line leaves out the hyperfine field of that order, which would split it.", "The remaining notes are on the crystal's structure and ground state.", "The magnetic orders were compared without spin–orbit coupling, which is strong on Ir, and can change which is lowest.", "r²SCAN can give a metal moments that are too large, or that the real one lacks, and can choose the wrong order."], "caution": "Some of these results are doubtful; see the notes after them.", "structure": {"cell": {"a": 8.329, "c": 3.9}, "sites": [["Ir", "2a", 0, 0, 0], ["Pd", "8i", 0.3318, 0, 0], ["Pt", "8h", 0.3351, 0.3351, 0]], "relaxed_in": "r²SCAN", "starting_structure": "a calculated one from the Alexandria database"}, "values": {"sites": {"Ir": {"Vzz_1e21_V_per_m2": -0.93, "asymmetry": 0.0, "Vzz_axis": "along c", "isotope": "191Ir", "quadrupole_coupling_size_MHz": 18.3, "highest_NQR_line_MHz": 9.15}, "Pd": {"Vzz_1e21_V_per_m2": -0.64, "asymmetry": 0.5, "isotope": "105Pd", "quadrupole_coupling_size_MHz": 10.2, "highest_NQR_line_MHz": 2.94}, "Pt": {"Vzz_1e21_V_per_m2": -1.84, "asymmetry": 0.47}}}, "ground_state": {"method": "r²SCAN", "program": "our DFT code", "energy_above_hull_meV_per_atom": 66, "magnetic_order": "ferromagnetic"}, "notes_on_the_results": {"notes": ["At Ir, a coarser mesh of k-points changes the gradient by 9%.", "By Löwdin's projections in our DFT code, Ir's d orbitals hold 7.88 electrons, and dxy + dx²−y² − (dxz + dyz)/2 − dz² is +0.04, with z along the axis of Vzz. These counts move charge from anions to cations, so they compare only between sites with like neighbours, and to about 0.03 electron. A positive imbalance makes Vzz more positive, but uneven p orbitals, which aren't counted, often outweigh it.", "The gradient at Pd and Pt is what is left of large parts that cancel. In our repeats of gradients over 0.3 × 10²¹ V/m² that passed our other checks, our DFT code's and VASP's sizes differed by over a quarter at 3 of 36 sites of Pd.", "The gradient at Ir is less sure than the known error says.", "At Pd and Pt, a coarser mesh of k-points may change the gradient by up to a quarter, or by 0.04 × 10²¹ V/m² where it is small.", "The remaining notes are on the crystal's structure and ground state.", "Spin–orbit coupling takes the ground state's largest spin moment from 0.71 to 0.32 μB."]}, "run_times": {"this_property": ["Our DFT code, r²SCAN single point with electric field gradients (9 atoms, 3,000 k-points, spin-polarised): 60 s on 16 vCPUs (Intel Xeon).", "Our DFT code, r²SCAN single point with electric field gradients on a coarser k-mesh as a check (9 atoms, 1,440 k-points, spin-polarised): 96 s on 4 vCPUs (Intel Xeon).", "Our DFT code, r²SCAN single point (9 atoms, 648 k-points, spin-polarised): 2.1 min on 4 vCPUs (Intel Xeon).", "Together these used 31 vCPU-minutes."]}}